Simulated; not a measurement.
{"formula": "C3H16F7N", "space_group": "P6_3", "property": "electric field gradients and quadrupole couplings", "method": {"name": "r²SCAN+rVV10", "program": "dft", "known_error": "In our tests on 74 crystals, 83 quadrupole couplings of various elements lay typically 10% from the measured ones, and within 25% four times in five, though small ones can be far off."}, "notes": ["The gradients are for atoms at rest. Vzz is the tensor's principal value of largest size. A coupling is the size of eQVzz/h, for the isotope's tabulated quadrupole moment Q (Stone, IAEA, INDC(NDS)-0833, 2021). A site's number counts its element's sites in the structure's order.", "Our tests had no ²H, and no ¹⁴N in a molecule. Where water or a CH₃, NH₃ or NH₄ group turns, a measured coupling is an average, and can be far smaller.", "The remaining notes are on the crystal's structure and ground state.", "In a crystal of molecules, the gap in r²SCAN+rVV10 was typically 35 to 45% narrower than by G₀W₀ in our tests."], "caution": "The crystal's structure or ground state is in some doubt; see the notes after the results.", "structure": {"cell": {"a": 9.689, "c": 5.627}, "sites": [["C", "6c", 0.1717, 0.5432, 0], ["H", "2b", "1/3", "2/3", 0.7379], ["H", "6c", 0.0101, 0.1378, 0.4197], ["H", "6c", 0.0853, 0.5696, 0.9214], ["H", "6c", 0.1508, 0.4272, 0.9426], ["H", "6c", 0.1684, 0.5486, 0.1927], ["H", "6c", 0.1903, 0.815, 0.5045], ["N", "2b", "1/3", "2/3", 0.92], ["F", "2a", 0, 0, 0.3419], ["F", "6c", 0.0164, 0.2386, 0.476], ["F", "6c", 0.1753, 0.7102, 0.5251]], "relaxed_in": "r²SCAN+rVV10", "starting_structure": "a calculated one from the Materials Project"}, "values": {"sites": {"C": {"Vzz_1e21_V_per_m2": 4.07, "asymmetry": 0.02}, "H1": {"Vzz_1e21_V_per_m2": 2.98, "asymmetry": 0.0, "isotope": "2H", "quadrupole_coupling_size_MHz": 0.206, "highest_NQR_line_MHz": 0.154}, "H2": {"Vzz_1e21_V_per_m2": 2.08, "asymmetry": 0.07, "isotope": "2H", "quadrupole_coupling_size_MHz": 0.144, "highest_NQR_line_MHz": 0.11}, "H3": {"Vzz_1e21_V_per_m2": 2.79, "asymmetry": 0.07, "isotope": "2H", "quadrupole_coupling_size_MHz": 0.193, "highest_NQR_line_MHz": 0.148}, "H4": {"Vzz_1e21_V_per_m2": 2.78, "asymmetry": 0.08, "isotope": "2H", "quadrupole_coupling_size_MHz": 0.192, "highest_NQR_line_MHz": 0.148}, "H5": {"Vzz_1e21_V_per_m2": 2.73, "asymmetry": 0.09, "isotope": "2H", "quadrupole_coupling_size_MHz": 0.189, "highest_NQR_line_MHz": 0.146}, "H6": {"Vzz_1e21_V_per_m2": 3.27, "asymmetry": 0.01, "isotope": "2H", "quadrupole_coupling_size_MHz": 0.226, "highest_NQR_line_MHz": 0.17}, "N": {"Vzz_1e21_V_per_m2": -1.96, "asymmetry": 0.0, "Vzz_axis": "along c (towards a neighbouring H)", "isotope": "14N", "quadrupole_coupling_size_MHz": 0.97, "highest_NQR_line_MHz": 0.728}, "F1": {"Vzz_1e21_V_per_m2": -6.94, "asymmetry": 0.0}, "F2": {"Vzz_1e21_V_per_m2": 16.7, "asymmetry": 0.31}, "F3": {"Vzz_1e21_V_per_m2": 20.7, "asymmetry": 0.03}}}, "ground_state": {"method": "r²SCAN+rVV10", "program": "dft", "energy_above_hull_meV_per_atom": 53, "magnetic_order": "none"}, "notes_on_the_results": {"notes": ["By Löwdin's projections, N's p orbital along the axis of Vzz holds 1.36 electrons, and the two across it 1.22 each on average. These counts move charge from anions to cations, so they compare only between sites with like neighbours, and to about 0.03 electron. In our tests an imbalance of under 0.2 electron followed the gradient poorly.", "The remaining notes are on the crystal's structure and ground state.", "The crystal's relaxation moved far from the starting structure."]}, "run_times": {"this_property": ["r²SCAN+rVV10 single point with electric field gradients (54 atoms, 112 k-points): 13 s on 16 vCPUs (AMD EPYC).", "r²SCAN+rVV10 single point (54 atoms, 112 k-points): 22 s on 16 vCPUs (AMD EPYC).", "Together these used 9.3 vCPU-minutes."]}}